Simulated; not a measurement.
{"material": "amorphous SiO₂/largely crystalline HfO₂ with an oxide layer of 75% Zr and 25% Ga", "family": "dipole layers between amorphous silica and largely crystalline hafnia", "design": {"dopant": "Ga", "codopant": "Zr", "share": 75}, "added_cations_1e14_per_cm2": {"Ga": 1.81, "Zr": 5.44}, "method": "Learned potentials made this structure. NEP89 quenched the two films, and PET-MAD relaxed them, and then, with every mass set to 25 u, melted the middle of the stack at 5000 K, held it at 3200 K for 4.5 ps, cooled it to 1400 K in 9 ps and then to 100 K, and relaxed it. r²SCAN at 500 eV (PAW, Γ point, dipole correction) then relaxed it for up to 12 steps, towards 0.12 eV/Å. Atoms tagged 0 stayed where the potentials put them, and those tagged 2 moved as one body. The undoped stacks' and crystalline oxides' values were calculated beforehand in the DFT code, with the same PAW files. A threshold shift is the vacuum step of a blank, which is the same stack with a layer of HfO₂, less this stack's.", "check_against_measurements": "This method missed its check: for six elements, differences between mean shifts were 0.32 V off, where 0.25 was allowed and predicting no change gives 0.44. That supports a large change's direction, and not its size. The other quantities are unchecked. No measured shift was compared for Ga. No measured shift was compared for Zr.", "limits": "There is no silicon channel, gate metal or fixed charge, and the layer was put at the interface by hand. The potentials have no explicit long-range electrostatics. PET-MAD's energies favour large dipoles more than r²SCAN's do, so it probably exaggerates differences between layers. The slab's free faces can set its gap. The melt's height is fixed by an assumed volume for each oxide, which the added thickness mostly repeats.", "note": "This is one small glass. Its step scatters from glass to glass by 0.6 to 1.2 V, depending on the layer, so only the mean of many is a prediction. A state's shares are as the DFT code divides it among the atoms, and another division would give other shares.", "zero_of_the_shifts": "The blank only adds HfO₂ to HfO₂, which should shift nothing, yet its vacuum step lies 0.26 ± 0.05 V from that of the stack with no layer, for an unknown cause. So the zero of these shifts is unsure by about that much, and those from the blank were mostly more negative than the measured ones. This layer's mean shift is negative from the blank and positive from the stack with no layer, so the calculation doesn't show which way it moves a threshold.", "threshold_shift_of_all_cells_V": {"mean": -0.152, "standard_error": 0.068, "cells": 128, "mean_from_the_stack_with_no_layer": 0.113}, "r2SCAN": {"vacuum_step_hafnia_less_silica_eV": -0.682, "slab_gap_eV": 4.142, "highest_filled_state_shares": {"Si": 0.0, "O": 0.96, "Hf": 0.02, "Zr": 0.02, "Ga": 0.0}, "lowest_empty_state_shares": {"Si": 0.01, "O": 0.33, "Hf": 0.08, "Zr": 0.57, "Ga": 0.01}, "threshold_shift_V": -1.101, "largest_force_left_eV_per_angstrom": 0.076, "dopants": {"Ga": {"effective_coordination_number": 3.91, "oxygen_bond_angstrom": 1.841, "share_of_its_oxygens_on_Si": 0.43, "share_of_its_oxygens_on_Hf": 0.29}, "Zr": {"effective_coordination_number": 5.25, "oxygen_bond_angstrom": 2.091, "share_of_its_oxygens_on_Si": 0.32, "share_of_its_oxygens_on_Hf": 0.68}}, "Si_O_Si_bridges": 41, "oxygens_on_one_Si": 14, "O_O_bonds": 0}, "structure_from_the_learned_potentials": {"cell_angstrom": [10.5, 10.5, 29.0], "elements": "Si Si Si O O Si O Si O O O O O Si O Si O Si O O O Si O O Si O O O O O Si Si Si O Si Si O Si O O O O Si O Si O O O O O Si Si O O O Si Si O O O Si O O Si O O O O O O O O O O Hf O Hf Hf Hf O O Hf O O O O O O Hf Hf O Hf Hf O O Hf Hf O O Hf Hf Hf O O O Hf O Hf O Hf Hf O O O O O Hf O O Hf O O O O O O O O O O Hf O O O O O Hf O O Hf O O O Hf O O O O Zr O Ga O O Zr O Zr Zr O O Ga O O O O Zr Zr O", "tags": "01111111100001010101110111110010001100111110011111000000000100001001011121112222112112211221212212122121211122121112112211112121121122212122222111111111111111111111111", "positions_angstrom": [[6.223, 4.49, 6.589], [5.96, 4.405, 9.654], [8.259, 2.759, 10.676], [4.104, 4.892, 13.502], [7.467, 7.659, 10.978], [0.851, 5.639, 11.153], [0.786, 4.974, 9.641], [8.329, 8.954, 11.55], [1.276, 9.085, 16.295], [4.187, 0.811, 5.938], [7.568, 8.087, 6.04], [6.368, 3.982, 8.117], [7.666, 4.291, 5.841], [3.754, 8.653, 11.682], [9.73, 7.758, 7.521], [6.728, 2.027, 13.23], [4.166, 2.169, 8.132], [0.051, 2.247, 14.837], [9.373, 4.705, 7.775], [8.023, 2.2, 12.214], [6.52, 8.352, 14.834], [4.325, 2.461, 11.242], [4.89, 8.663, 6.393], [8.454, 9.093, 13.156], [8.142, 8.727, 14.71], [5.664, 5.963, 9.947], [7.361, 10.148, 10.962], [6.725, 3.247, 14.423], [3.679, 10.112, 8.232], [10.27, 10.38, 7.249], [7.457, 0.138, 9.393], [9.988, 9.17, 8.262], [6.169, 7.696, 6.849], [6.127, 0.39, 8.414], [6.128, 7.5, 10.018], [2.966, 5.89, 13.008], [9.416, 6.224, 5.491], [9.2, 7.764, 5.986], [9.691, 3.256, 10.138], [2.193, 5.062, 11.857], [4.077, 9.79, 12.779], [9.951, 9.037, 11.104], [0.927, 8.669, 10.487], [8.571, 9.499, 8.94], [10.389, 3.931, 8.788], [4.882, 8.468, 10.528], [7.975, 1.639, 9.544], [7.216, 3.983, 10.564], [1.253, 7.148, 10.684], [5.389, 2.499, 12.439], [9.216, 4.729, 6.145], [3.746, 9.859, 6.612], [6.428, 7.874, 8.472], [5.076, 3.48, 5.983], [2.205, 9.547, 6.071], [0.645, 10.102, 5.915], [0.906, 2.618, 6.246], [0.977, 9.071, 8.883], [0.717, 1.18, 5.443], [4.626, 3.669, 10.228], [3.995, 2.358, 6.512], [5.842, 6.102, 6.55], [2.51, 2.918, 6.12], [4.596, 0.791, 8.895], [4.534, 1.018, 10.465], [0.59, 2.769, 7.866], [10.373, 3.712, 5.569], [2.216, 9.41, 11.283], [10.183, 8.895, 5.22], [6.44, 5.669, 18.204], [3.358, 1.027, 14.45], [3.611, 7.217, 12.332], [9.905, 4.601, 21.958], [3.856, 8.251, 15.18], [3.121, 1.776, 16.354], [1.292, 5.95, 19.994], [1.156, 0.466, 22.25], [6.405, 8.375, 23.347], [2.901, 3.128, 23.35], [6.405, 9.849, 21.958], [8.095, 8.496, 19.767], [9.948, 2.003, 19.624], [6.405, 1.876, 21.765], [1.183, 0.737, 20.078], [8.767, 7.193, 14.976], [4.653, 1.832, 23.723], [1.155, 1.837, 23.723], [4.583, 0.751, 20.072], [2.799, 2.173, 19.681], [9.905, 3.13, 23.35], [2.906, 9.851, 21.964], [9.88, 7.398, 19.692], [6.402, 3.127, 23.349], [8.188, 4.945, 16.268], [1.155, 7.085, 23.723], [9.908, 8.379, 23.352], [4.579, 10.011, 18.441], [2.905, 1.879, 21.764], [4.583, 0.176, 16.459], [4.655, 0.465, 22.249], [4.653, 5.713, 22.243], [8.269, 9.786, 18.064], [6.408, 7.125, 21.761], [7.037, 2.956, 17.673], [8.151, 1.832, 23.721], [1.05, 9.776, 18.223], [6.452, 0.306, 18.298], [4.988, 9.823, 14.695], [8.156, 7.082, 23.716], [1.154, 5.718, 22.247], [6.446, 7.238, 19.626], [1.151, 4.279, 23.776], [4.8, 3.167, 19.334], [2.8, 0.758, 18.132], [4.444, 3.276, 16.176], [4.653, 4.273, 23.771], [1.044, 4.758, 18.275], [2.689, 3.406, 17.922], [9.911, 1.881, 21.766], [2.906, 8.377, 23.35], [9.932, 0.592, 18.125], [8.106, 5.969, 20.162], [3.027, 8.61, 18.02], [8.227, 0.701, 20.068], [8.153, 4.274, 23.772], [0.915, 5.811, 16.335], [9.907, 9.851, 21.963], [9.909, 8.567, 18.048], [1.891, 6.456, 14.128], [6.404, 4.598, 21.958], [2.993, 7.275, 19.642], [9.056, 1.942, 15.363], [4.656, 7.08, 23.716], [2.904, 7.128, 21.763], [9.916, 7.131, 21.764], [3.013, 6.027, 17.908], [8.154, 5.713, 22.245], [4.603, 5.933, 20.043], [2.902, 4.601, 21.961], [8.155, 0.463, 22.25], [4.657, 9.522, 23.774], [8.153, 9.523, 23.775], [1.157, 9.527, 23.78], [6.551, 1.929, 19.558], [1.225, 2.064, 15.945], [1.204, 8.477, 19.798], [9.816, 5.928, 18.361], [6.444, 0.629, 13.942], [6.971, 6.667, 16.27], [6.728, 8.128, 17.669], [5.133, 4.22, 14.761], [8.423, 9.663, 15.979], [8.16, 3.196, 19.984], [2.371, 7.503, 16.184], [4.81, 8.477, 19.76], [4.563, 4.609, 17.931], [10.42, 5.739, 14.51], [0.016, 3.821, 14.392], [2.823, 2.274, 11.811], [7.847, 3.106, 15.999], [9.954, 3.422, 18.062], [5.326, 5.644, 15.936], [10.259, 5.756, 12.351], [0.566, 1.279, 13.584], [8.275, 4.585, 18.537], [2.302, 0.723, 12.858], [1.139, 3.29, 19.899]]}, "structure_after_r2SCAN": {"cell_angstrom": [10.5, 10.5, 29.0], "elements": "Si Si Si O O Si O Si O O O O O Si O Si O Si O O O Si O O Si O O O O O Si Si Si O Si Si O Si O O O O Si O Si O O O O O Si Si O O O Si Si O O O Si O O Si O O O O O O O O O O Hf O Hf Hf Hf O O Hf O O O O O O Hf Hf O Hf Hf O O Hf Hf O O Hf Hf Hf O O O Hf O Hf O Hf Hf O O O O O Hf O O Hf O O O O O O O O O O Hf O O O O O Hf O O Hf O O O Hf O O O O Zr O Ga O O Zr O Zr Zr O O Ga O O O O Zr Zr O", "tags": "01111111100001010101110111110010001100111110011111000000000100001001011121112222112112211221212212122121211122121112112211112121121122212122222111111111111111111111111", "positions_angstrom": [[6.223, 4.49, 6.589], [6.049, 4.368, 9.673], [8.358, 2.698, 10.622], [4.327, 4.72, 13.293], [7.547, 7.643, 10.934], [0.952, 5.553, 11.111], [0.808, 4.987, 9.572], [8.411, 8.941, 11.483], [1.696, 8.758, 16.093], [4.187, 0.811, 5.938], [7.568, 8.087, 6.04], [6.368, 3.982, 8.117], [7.666, 4.291, 5.841], [3.842, 8.505, 11.573], [9.73, 7.758, 7.521], [6.952, 1.838, 13.124], [4.166, 2.169, 8.132], [0.377, 1.982, 14.739], [9.373, 4.705, 7.775], [8.224, 2.059, 12.111], [6.853, 8.167, 14.745], [4.436, 2.424, 11.282], [4.89, 8.663, 6.393], [8.646, 9.016, 13.065], [8.462, 8.576, 14.608], [5.769, 5.918, 9.974], [7.401, 10.141, 10.95], [7.028, 3.07, 14.267], [3.679, 10.112, 8.232], [10.27, 10.38, 7.249], [7.463, 0.135, 9.378], [9.988, 9.17, 8.262], [6.169, 7.696, 6.849], [6.127, 0.39, 8.414], [6.204, 7.456, 10.0], [3.157, 5.71, 12.841], [9.416, 6.224, 5.491], [9.2, 7.764, 5.986], [9.789, 3.203, 10.126], [2.343, 4.949, 11.674], [4.249, 9.597, 12.664], [10.012, 9.027, 11.017], [0.983, 8.614, 10.458], [8.571, 9.499, 8.94], [10.389, 3.931, 8.788], [4.95, 8.426, 10.411], [8.025, 1.626, 9.459], [7.328, 3.935, 10.546], [1.278, 7.098, 10.697], [5.59, 2.351, 12.39], [9.216, 4.729, 6.145], [3.746, 9.859, 6.612], [6.428, 7.874, 8.472], [5.076, 3.48, 5.983], [2.205, 9.547, 6.071], [0.645, 10.102, 5.915], [0.906, 2.618, 6.246], [0.977, 9.071, 8.883], [0.717, 1.18, 5.443], [4.739, 3.615, 10.259], [3.995, 2.358, 6.512], [5.842, 6.102, 6.55], [2.51, 2.918, 6.12], [4.596, 0.791, 8.895], [4.522, 0.981, 10.468], [0.59, 2.769, 7.866], [10.373, 3.712, 5.569], [2.333, 9.294, 11.205], [10.183, 8.895, 5.22], [6.931, 5.416, 17.951], [3.668, 0.768, 14.319], [3.771, 7.045, 12.155], [10.391, 4.232, 21.715], [4.227, 7.937, 14.937], [3.501, 1.532, 16.184], [1.792, 5.588, 19.762], [1.642, 0.097, 22.008], [6.891, 8.006, 23.105], [3.387, 2.759, 23.107], [6.891, 9.479, 21.716], [8.553, 8.17, 19.59], [10.417, 1.682, 19.393], [6.89, 1.507, 21.522], [1.653, 0.383, 19.86], [9.096, 7.041, 14.829], [5.139, 1.462, 23.48], [1.64, 1.467, 23.48], [5.046, 0.41, 19.848], [3.264, 1.84, 19.478], [10.39, 2.761, 23.108], [3.392, 9.482, 21.722], [10.337, 7.082, 19.469], [6.887, 2.758, 23.107], [8.706, 4.728, 15.97], [1.641, 6.715, 23.481], [10.394, 8.01, 23.109], [5.041, 9.692, 18.216], [3.391, 1.51, 21.522], [4.981, -0.085, 16.265], [5.14, 0.096, 22.007], [5.138, 5.344, 22.001], [8.724, 9.528, 17.93], [6.894, 6.756, 21.518], [7.37, 2.79, 17.445], [8.636, 1.463, 23.479], [1.514, 9.451, 18.012], [6.893, 0.057, 18.062], [5.274, 9.578, 14.51], [8.641, 6.713, 23.474], [1.64, 5.349, 22.005], [6.913, 6.933, 19.411], [1.636, 3.91, 23.534], [5.254, 2.838, 19.142], [3.242, 0.455, 17.93], [4.785, 3.042, 15.922], [5.139, 3.904, 23.528], [1.503, 4.422, 18.062], [3.167, 3.116, 17.757], [10.396, 1.512, 21.524], [3.391, 8.008, 23.107], [10.421, 0.297, 17.902], [8.567, 5.626, 19.93], [3.483, 8.31, 17.8], [8.694, 0.359, 19.808], [8.639, 3.905, 23.53], [1.342, 5.465, 16.172], [10.393, 9.482, 21.721], [10.34, 8.279, 17.857], [2.12, 6.246, 13.986], [6.89, 4.229, 21.715], [3.466, 6.943, 19.398], [9.379, 1.696, 15.252], [5.142, 6.711, 23.474], [3.389, 6.759, 21.52], [10.401, 6.761, 21.521], [3.504, 5.727, 17.654], [8.639, 5.344, 22.003], [5.081, 5.57, 19.774], [3.387, 4.232, 21.719], [8.64, 0.094, 22.008], [5.143, 9.152, 23.532], [8.639, 9.154, 23.533], [1.643, 9.158, 23.537], [6.988, 1.633, 19.337], [1.594, 1.826, 15.809], [1.674, 8.113, 19.558], [10.282, 5.62, 18.15], [6.698, 0.426, 13.796], [7.369, 6.447, 16.067], [7.144, 7.886, 17.495], [5.404, 4.034, 14.52], [8.812, 9.492, 15.854], [8.616, 2.863, 19.729], [2.781, 7.17, 15.974], [5.266, 8.146, 19.549], [5.049, 4.307, 17.747], [10.648, 5.44, 14.476], [0.37, 3.535, 14.23], [2.975, 2.277, 11.927], [8.188, 2.913, 15.776], [10.4, 3.122, 17.841], [5.749, 5.397, 15.708], [10.404, 5.558, 12.338], [0.807, 0.959, 13.51], [8.741, 4.289, 18.317], [2.545, 0.559, 12.754], [1.586, 2.937, 19.682]]}, "run_times": ["melt and quench of 2 cells with the learned potential PET-MAD, 64 runs (167 atoms): 3,161 to 8,061 s each on 4 vCPUs (AMD EPYC).", "r²SCAN relaxation, 128 runs (167 atoms): 102 to 1,540 s each on 16 vCPUs (AMD EPYC, Intel Xeon).", "HSE06 single point, 4 runs (167 atoms): 429 to 644 s each on 16 vCPUs (AMD EPYC)."]}